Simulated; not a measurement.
{"formula": "TlNpH2Br8", "space_group": "P-1", "property": "orbital make-up of the electronic states", "method": {"name": "r²SCAN+rVV10, with Löwdin's projections of the states", "program": "our DFT code", "known_error": "In our tests on 61 crystals, our DFT code and VASP agreed within 0.05 eV on a centre and 1 point on a share nine times in ten, but another choice of orbitals often changes a share by 10 to 60% of itself, and typically moves a centre by 0.1 eV, or by 0.3 for an early metal's d and 0.7 for a metal's p."}, "notes": ["Our DFT code projects the states on free atoms' orbitals, made orthogonal by Löwdin's method, and our own script averages over energy, so counts and shares are approximate.", "A shell's centre is the mean energy of the middle 80% of its filled states, over all its element's atoms, and its marks are the means around their 10% and 90% points. Its count includes its share of the bonds, so a formally empty shell has one too.", "Energies are from the valence-band top, and states are counted down to −12 eV, or −17 for Tl 6s, Tl 6p, Np 6d and Br 4p. A shell may have gaps between its marks, so its centre is a mean and needn't be a level. Weight in a distant band can pull a mark far out, and the centre too.", "In reality the 5f states of Np are much changed by spin–orbit coupling and by correlation, which are left out, so their figures are only a rough guide.", "The shares of the highest filled and the lowest empty state are means over any states that are degenerate with them. Those within 0.3 eV can differ, since a flatter band nearby can outweigh that state.", "The rest of the states lies in shells that aren't named, such as most elements' outer s, or in no orbital, as between the atoms. Most metals' empty p shells aren't projected on, so their neighbours' counts and shares take in part of that weight.", "The d shell of Np is wide enough to take in part of the neighbours' states, so its weight in the filled states can be too high.", "These states are calculated without spin–orbit coupling, which would split Br 4p and Tl 6p.", "The remaining notes are on the crystal's structure and ground state.", "A partly filled 5f shell has several states in r²SCAN, and a calculation can end in one that is up to 0.1 eV per atom above the lowest, with another gap and another ranking of the magnetic orders.", "The ground state's moments on neptunium are the spins alone, without the orbital moments that spin–orbit coupling brings. The real moments on neptunium, and their order, may be quite different, or they may vanish.", "r²SCAN puts the filled 5f levels of neptunium too high and the empty ones too low, so the real gap may be much wider than r²SCAN's, as it was by 1.5 to 2 eV in our tests of three dioxides.", "With spin–orbit coupling a gap in r²SCAN+rVV10 is usually too narrow, so it needn't be nearer the real one than the gap without.", "r²SCAN+rVV10 can choose the wrong magnetic order, or give one to a crystal that really has none."], "caution": "The crystal's structure or ground state is in some doubt; see the notes after the results.", "structure": {"cell": {"a": 6.671, "b": 7.2, "c": 9.08, "alpha": 106.38, "beta": 86.58, "gamma": 115.2}, "sites": [["Tl", "1a", 0, 0, 0], ["Np", "1b", 0, 0, 0.5], ["H", "2i", 0.4523, 0.5558, 0.7783], ["Br", "2i", 0.0985, 0.7769, 0.2382], ["Br", "2i", 0.0244, 0.74, 0.6527], ["Br", "2i", 0.433, 0.2583, 0.5706], ["Br", "2i", 0.4513, 0.7138, 0.9184]], "relaxed_in": "r²SCAN+rVV10", "starting_structure": "a calculated one from the Alexandria database"}, "values": {"filled_shells": {"Tl 6s": {"electrons_per_atom": 2.0, "centre_eV": -3.24, "lower_mark_eV": -4.5, "upper_mark_eV": -0.3}, "Tl 6p": {"electrons_per_atom": 0.8, "centre_eV": null, "lower_mark_eV": null, "upper_mark_eV": -1.2}, "Np 6d": {"electrons_per_atom": 2.4, "centre_eV": null, "lower_mark_eV": null, "upper_mark_eV": -1.5}, "Np 5f": {"electrons_per_atom": 3.8, "centre_eV": -0.97, "lower_mark_eV": -1.8, "upper_mark_eV": -0.1}, "H 1s": {"electrons_per_atom": 0.5, "centre_eV": -5.08, "lower_mark_eV": -5.3, "upper_mark_eV": -4.7}, "Br 4p": {"electrons_per_atom": 5.2, "centre_eV": -1.66, "lower_mark_eV": -3.6, "upper_mark_eV": -0.6}}, "shares_within_0.3_eV_of_the_valence_band_top_percent": {"Np 5f": 46, "Br 4p": 45, "Tl 6s": 7, "Np 6d": 1, "the rest": 1}, "shares_within_0.3_eV_of_the_conduction_band_bottom_percent": {"Np 5f": 67, "Br 4p": 31, "Tl 6s": 1, "the rest": 1}, "shares_of_the_highest_filled_state_percent": {"Np 5f": 54, "Br 4p": 43, "Tl 6s": 1, "Tl 6p": 1, "the rest": 1}, "shares_of_the_lowest_empty_state_percent": {"Np 5f": 65, "Br 4p": 32, "the rest": 2}}, "ground_state": {"method": "r²SCAN+rVV10", "program": "our DFT code", "energy_above_hull_meV_per_atom": 45, "magnetic_order": "antiferromagnetic"}, "notes_on_the_results": {"notes": ["Part of Tl 6p lies far down, among the s bands, which pull its lower mark down to −14.2 eV, and can pull its centre too, which comes out at −3.99 eV, so neither is given as a value.", "Part of Np 6d lies far down, among the s bands, which pull its lower mark down to −14.0 eV, and can pull its centre too, which comes out at −4.19 eV, so neither is given as a value.", "The remaining notes are on the crystal's structure and ground state.", "The crystal's relaxation moved far from the starting structure."]}, "run_times": {"this_property": ["Our DFT code, r²SCAN+rVV10 single point with density of states (24 atoms, 36 k-points, 288-point k-mesh for the density of states, spin-polarised): 5.2 min on 16 vCPUs (Intel Xeon)."]}}